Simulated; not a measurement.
{"formula": "MnSnSb2O8", "space_group": "Cmmm", "property": "magnetic moments under pressure", "method": {"name": "r²SCAN+U (U = 1.7 eV on Mn), from cells of slightly less and more volume with the shape and atoms relaxed, at 0 K", "program": "dft", "known_error": "In our tests of r²SCAN on three strongly magnetic metals, the net moment's fall with pressure was within 12% of the measured one in two of them, but three times too small in YFe₂, and in 29 crystals whose d ln m/d ln V was 1 or more, another meta-GGA found no magnetic order in half, and typically differed by a factor of two in the rest."}, "notes": ["The values leave out spin–orbit coupling.", "The remaining notes are on the crystal's structure and ground state.", "r²SCAN+U can choose the wrong magnetic order, or give one to a crystal that really has none."], "caution": "The crystal's structure or ground state is in some doubt; see the notes after the results.", "structure": {"cell": {"a": 6.579, "b": 6.868, "c": 6.32}, "sites": [["Mn", "2a", 0, 0, 0], ["Sn", "2d", 0, 0, 0.5], ["Sb", "4l", 0, 0.5, 0.2468], ["O", "4i", 0, 0.3157, 0], ["O", "4j", 0, 0.3108, 0.5], ["O", "8o", 0.2038, 0, 0.2591]], "relaxed_in": "r²SCAN+U (U = 1.7 eV on Mn)", "starting_structure": "a calculated one from the Alexandria database"}, "values": {"log_moment_slope_with_log_volume": 0.04, "hydrostatic_bulk_modulus_GPa": 178}, "ground_state": {"method": "r²SCAN+U", "program": "dft", "energy_above_hull_meV_per_atom": 26, "magnetic_order": "antiferromagnetic"}, "notes_on_the_results": {"notes": ["With 2% less and more volume (steps of 0.02 in ln V), and the shape and atoms relaxed, in the same magnetic order, the pressure changes by +3.76 and −3.34 GPa, which is a bulk modulus of 178 GPa. Each 1% of volume changes a by 0.30%, b by 0.53% and c by 0.17%.", "The integral of the spin density's size, which is 0.41 μB per atom, changes by −0.10% when squeezed and by +0.07% when stretched, so d ln m/d ln V is 0.04.", "The remaining notes are on the crystal's structure and ground state.", "The crystal comes out as a metal with its U, which suits insulators: a U favours moments, and an order of charges or orbitals that would open a gap can be missed."]}, "run_times": {"this_property": ["r²SCAN+U relaxation in a fixed cell, 7 runs (24 atoms, 336 k-points, spin-polarised): from 60 s (2 steps) to 88 s (3 steps) on 16 vCPUs (AMD EPYC), summing to 8.7 min."]}}